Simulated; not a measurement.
{"formula": "AgGaS2", "space_group": "I-42d", "property": "point defect", "of": {"defect": "Mg on Ga's site"}, "method": {"name": "HSE06 supercell at one k-point, with the atoms relaxed from where r²SCAN left them after a search in PBEsol, and corrected for its size, with r²SCAN's changes of energy in a larger supercell of 96 atoms", "program": "VASP 6.6.1, with our DFT code for the band gap and the permittivities, and pydefect 0.10.1 for the correction", "known_error": "Only two deep acceptors' levels were checked, which were 0.06 and 0.13 eV deeper than measured; those tests had no larger supercell and no relaxation in the hybrid."}, "notes": ["Charges from +1 to −1 were calculated, in a supercell of 48 atoms whose images lie 10.5 Å apart. There, at one mean-value k-point, away from Γ, VASP relaxed 17 defect structures with PBEsol, and then, with r²SCAN, the best at each charge that the defect held. A relaxation stops, often at its first step in the second functional, once it is predicted to gain under 4 meV more in the first or 8 meV in the second, and that gain is counted. One that runs out of steps may have up to 50 meV left. The size correction (after Kumagai and Oba) uses a static permittivity of 9.0 to 9.1 by axis.", "Only the nearest neighbours are listed, so longer bonds may be left out.", "The remaining notes are on the crystal's structure and ground state.", "r²SCAN puts Cu's and Ag's filled d levels too high, so such a compound's gap is typically 0.6 to 1.1 eV too narrow, and can close."], "caution": "Some of these results are doubtful; see the notes after them.", "values": {"host_band_gap_eV": 2.28, "stable_charges": [0, -1], "transition_levels": [{"charges": "0/-1", "above_valence_band_eV": null, "below_conduction_band_eV": null}]}, "structure": {"cell": {"a": 5.756, "c": 10.392}, "sites": [["Ag", "4a", 0, 0, 0], ["Ga", "4b", 0, 0, 0.5], ["S", "8d", 0.2893, 0.25, 0.125]], "relaxed_in": "r²SCAN", "starting_structure": "a calculated one from the Materials Project"}, "ground_state": {"method": "r²SCAN", "program": "our DFT code", "energy_above_hull_meV_per_atom": 0, "magnetic_order": "none"}, "notes_on_the_results": {"notes": ["VASP then relaxed the perfect cell and three of the defect's structures in HSE06, on the same lattice. The perfect cell's atoms moved by up to 0.01 Å, which gained 0.01 eV, and the defect's structures were given the same moves beforehand. The valence-band top is the perfect cell's highest level, moved by r²SCAN's step from its k-point to the true top. The gap of 2.28 eV is HSE06's by our DFT code on r²SCAN's structure, plus the 0.03 eV by which relaxing widened it at the cell's k-point.", "A carrier that is widely spread in r²SCAN isn't shown to be localised in the hybrid. In so small a cell its exchange with itself and the size correction then make its level too deep, so that isn't settled. In our tests such acceptors came out 0.15 to 0.35 eV deeper than measured.", "With r²SCAN, VASP also relaxed the states that are stable or nearly so in a larger supercell, of 96 atoms whose images lie 13.2 Å apart, and corrected them likewise. That changed their energies by −0.04 eV at +1, −0.03 eV at 0 and 0.00 eV at −1. HSE06 wasn't run in that cell, and its energies at those charges are given the same changes.", "As the Fermi level rises through the gap, the defect's charge goes from 0 to −1. (0/−1) isn't settled, and came out 0.28 eV above the valence-band top and 1.99 eV below the conduction-band bottom. No positive state was found to be stable in the gap (though the crossing (+1/0) lies only 0.09 eV inside the valence band).", "Counting from the valence-band top, the study from r²SCAN's energies, in HSE06's gap of 2.25 eV on r²SCAN's structure, has (0/−1) at 0.11 eV.", "At a charge of −1, it has 4 S at 2.40 Å, where Ga had 4 S at 2.28 Å. At a charge of 0, with one unpaired electron and 51% of the atoms' spin on two S and two Ag, it has 4 S at 2.40 to 2.47 Å, where Ga had 4 S at 2.28 Å.", "At a charge of +1 it can rearrange, but the best such structure that was found misses being stable by 0.09 eV where it comes nearest: it has 4 S at 2.31 to 2.49 Å, where Ga had 4 S at 2.28 Å, and lies 0.6 Å off the site, and 2 S atoms have moved 0.9 Å off their sites.", "The defect's own relaxation in HSE06 gained 0.02 eV at +1, 0.03 eV at 0 and 0.01 eV at −1.", "The following capture's numbers are only for information, and aren't settled, since its level isn't. At a charge of 0 the defect can capture an electron from the conduction-band bottom, which frees 1.99 eV. The atoms then move, by 1.5 amu^½ Å in mass-weighted distance, and give 0.17 eV to phonons, so the emission peaks at 1.82 eV. Of that relaxation, 0.08 eV is the correction for the cell's size, mostly for the ions' polarisation beyond it. The motion and its forces are only those within the cell. By the forces that set off that motion, the phonons' mean energy is 36 meV, and so the Huang–Rhys factor is 4.7. That makes the band 0.18 eV wide at half its height in the cold, and 0.24 eV at 300 K. The two states' parabolas cross 4.9 eV up, which is the classical barrier to capture without light. Any error in HSE06's gap passes into these energies.", "At a charge of 0 at least one starting structure didn't settle, or rearranged the whole cell, and is left out.", "The remaining notes are on the crystal's structure and ground state.", "The crystal's relaxation began in space group Cc with 8 atoms in the primitive cell, and ended within 0.03 Å of the higher symmetry of space group I-42d."]}, "run_times": {"this_property": ["Our DFT code, r²SCAN single point, 2 runs (8 atoms): 5 s (60 k-points) and 11 s (245 k-points) on 4 vCPUs (AMD EPYC).", "Our DFT code, HSE06 single point with band energies (8 atoms, 60 k-points, bands at 5 k-points): 75 s on 16 vCPUs (AMD EPYC).", "Our DFT code, r²SCAN single point with band energies (8 atoms, 5×5×5 k-mesh, bands at 4 k-points): 12 s on 4 vCPUs (AMD EPYC).", "Our DFT code, r²SCAN DFPT Γ-point phonons, permittivity and Born charges with their ground state (8 atoms, 100 k-points, further k-points of its own for the field's response): 51 s on 16 vCPUs (AMD EPYC).", "pydefect, finite-size charge corrections, 24 runs: 2 to 3 s each on 4 vCPUs, summing to 56 s.", "Its runs, timed or not, include those on the perfect crystal, and the semilocal search for the defect's structures."]}}